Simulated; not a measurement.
{"formula": "TiMo7", "space_group": "P4/mmm", "property": "optical response and colour of a metal", "method": {"name": "r²SCAN", "program": "dft", "known_error": "In our tests on 21 metals, its reflectance near 633 nm missed the measured one by 4 percentage points in the median, but by 19 to 28 in copper, TiN and AuAl₂, and in an earlier test by 38 in VN."}, "notes": ["The spectrum is that of independent particles, without local fields or spin–orbit coupling. The free electrons' damping isn't calculated, but taken as 0.1 eV. The transitions between bands are smeared by 0.1 eV, and their lifetimes, which would smooth peaks and dips, are left out.", "A reflectance is a flat surface's at normal incidence, and the colour is that of its mirror reflection in daylight. They and ε are means over polarisations. The film is free-standing and has that mean ε, and the sunlight is AM1.5G. The sphere is far smaller than the wavelength, and a value for a range is a mean over photon energy. The dip is the lowest clear local minimum from 390 to 750 nm, and its place is only rough.", "The lowest plasmon is taken as the first energy at which ε₁ rises through zero with an ε₂ under 2, or under 5 if that zero is sharp. The strongest peak of energy loss can lie far higher. Over 8 eV ε₁ often grazes zero, so the plasmon can be many eV wide, and another zero could have counted. Its energy hasn't been tested against measurement."], "values": {"unscreened_plasma_energy_of_free_electrons_eV": 6.71, "least_unscreened_plasma_energy_over_polarisations_eV": 6.66, "polarisation_of_plasmon_and_onset": "none, as they are those of the mean ε", "lowest_plasmon_eV": 11.17, "interband_onset_eV": null, "reflectance_percent": {"450 nm": 57, "550 nm": 59, "633 nm": 63, "650 nm": 63}, "permittivity_at_633_nm": {"ε1": -4.3, "ε2": 31}, "dip_in_reflectance": {"wavelength_nm": 400, "reflectance_percent": 55}, "interband_ε2": {"0.5 eV": 71, "0.75 eV": 38, "1 eV": 37, "1.25 eV": 36, "1.5 eV": 36, "2 eV": 29, "3 eV": 23, "5 eV": 19}, "plasmonic_quality_−ε1/ε2_at_633_nm": 0.14, "colour_CIELAB": {"L*": 82, "a*": 0, "b*": 3, "C*": 3}, "sunlight_absorbed_by_an_opaque_piece_percent": 33, "daylight_through_a_10_nm_film_percent": 15, "width_of_hyperbolic_range_eV": 0.0, "absorption_of_a_small_sphere_in_water_um2_per_um3": {"400 to 700 nm": 9.9, "700 to 1350 nm": 3.6}, "mean_interband_ε2_from_800_to_2500_nm": 40}, "structure": {"cell": {"a": 4.449, "c": 6.305}, "sites": [["Ti", "1a", 0, 0, 0], ["Mo", "1b", 0, 0, 0.5], ["Mo", "1c", 0.5, 0.5, 0], ["Mo", "1d", 0.5, 0.5, 0.5], ["Mo", "4i", 0, 0.5, 0.2515]], "relaxed_in": "r²SCAN", "starting_structure": "a calculated one from the Open Quantum Materials Database"}, "ground_state": {"method": "r²SCAN", "program": "dft", "energy_above_hull_meV_per_atom": 5, "magnetic_order": "none"}, "notes_on_the_results": {"notes": ["The mean ε₁ first rises through zero at 2.85 eV, but with an ε₂ of 23 that is too damped to count as a plasmon. The lowest zero that is sharp, or has little loss, is the plasmon at 11.17 eV.", "The mean ε₂ of the transitions between bands is already over 1 at 0.3 eV, the lowest energy that is looked at, so no onset is given. A clear window, in which it stays under 1 just above the plasmon, is looked for only where the plasmon lies under 5 eV.", "The absorption of a small sphere of it in water has no strong, clear peak between 0.5 and 5 eV, but rises to 22 μm² per μm³ by 5 eV. The sphere's plasmon needs ε₁ near −3.5 and a small ε₂.", "From 2.81 eV to 2.91 eV, ε₁ is negative for one polarisation and positive for another, and that is the widest of several such stretches. But to count as hyperbolic it has to be larger in size than ε₂ in both, and no such range is 0.05 eV wide. Within that stretch it comes nearest at 2.87 eV, where ε is 0.42 + 24i across c and −0.42 + 22i along c."]}, "run_times": {"this_property": ["r²SCAN single point with independent-particle optics (8 atoms, 490 k-points, 79 empty bands): 19 min on 4 vCPUs (AMD EPYC)."]}}